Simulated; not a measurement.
{"material": "amorphous Al₃₇Sr₃₀B₂₇Si₆ oxide", "family": "silicate glasses and oxynitrides", "design": {"base": "Al", "second": "Sr", "second_percent": 30, "third": "B", "third_percent": 27, "fourth": "Si", "fourth_percent": 6, "nitrogen": 0}, "nominal_atomic_percent": {"Al": 15.55, "B": 11.34, "O": 57.98, "Si": 2.52, "Sr": 12.61}, "method": "One cell of this glass, which learned potentials quenched from the melt and DFT then relaxed. One cell's values scatter about the glass's. Springs kept the hot anions from pairing. So fast a quench leaves more disorder than a real glass has, and the composition may really crystallise or unmix. VASP then calculated the cells in r²SCAN+rVV10 at one k-point, without spin. A cell counts as relaxed if no force is over 0.15 eV/Å. A learned potential proposes how the ions follow a strain or a field, and directions in which it slides are pinned. That can leave one cell's modulus a fifth too high. The moduli are Voigt's averages, an upper bound. Neighbours are counted within 1.32 times the cation's usual distance to its three nearest anions, and their means are over the cations. The mean bond length averages each kind of bond's median. The formation energy is from the elements' crystals and molecules, whose runs had their own cutoff and k-meshes, with no correction. The electrons' responses are plain r²SCAN's. The spectrum is of independent electrons on a finer mesh, with the empty bands raised by HSE06's shift. Tauc's line is fitted where α is 30,000 to 200,000 per cm, and no gap is given where it ends well below the cells' lowest transitions. The index is at 633 nm, from ε∞ in a finite field, with that spectrum's dispersion.", "check_against_measurements": {"summary": "Against measurements on dense films and bulk glasses of oxides and oxynitrides, this method's mean error, and its root-mean-square error in a change, were: density 1% low and 5% (45 cases); Young's modulus 18% low and 21% (29 cases); index 1% high and 3% (34 cases); dielectric constant κ 3% low and 37% (76 cases); Tauc gap 13% low and 23% (31 cases, and 1 with no value). Over amorphous materials of all sorts, they were 1% high and 2% for 50 bond lengths, and 1% high and 13% for 53 coordination numbers. No formation energy or thermal conductivity was compared.", "properties": {"density": {"bar": "met", "least_change_taken_as_resolved": "12%"}, "Young's modulus": {"bar": "missed, with an error in a change of 21% (23% among films), against a bar of 11% and 64% for predicting no change", "least_change_taken_as_resolved": "26%"}, "refractive index": {"bar": "missed, with an error in a change of 4.1% among films, against a bar of 3.5% and 19% for predicting no change", "least_change_taken_as_resolved": "7%"}, "dielectric constant κ": {"bar": "missed, with an error in a change of 37% (45% among films), against a bar of 15% and 90% for predicting no change", "least_change_taken_as_resolved": "57%"}, "Tauc gap": {"bar": "missed, with an error in a change of 23%, against a bar of 9% and 39% for predicting no change", "least_change_taken_as_resolved": "26%"}, "mean bond length": {"bar": "missed, with an error in a change of 2.7% among films, against a bar of 2% and 22% for predicting no change", "least_change_taken_as_resolved": "4%"}, "mean coordination number": {"bar": "missed, with an error in a change of 13% (15% among films), against a bar of 10% and 69% for predicting no change", "least_change_taken_as_resolved": "17%"}}}, "atoms_in_the_cell": {"Al": 15, "B": 11, "O": 57, "Si": 3, "Sr": 12}, "density_g_per_cm3": 3.218, "youngs_modulus_gpa": 68.693, "mean_coordination": 4.707, "mean_bond_length_angstrom": 2.065, "formation_energy_ev_per_atom": -3.077, "bulk_modulus_gpa": 56.592, "shear_modulus_gpa": 26.467, "failures": [], "structure_from_the_learned_potential": {"cubic_cell_side_angstrom": 10.993, "positions_angstrom": {"Al": [[4.876, 6.619, 6.714], [5.447, 9.808, 6.946], [4.865, 0.342, 4.508], [0.198, 3.165, 5.397], [6.698, 2.798, 4.753], [2.424, 4.198, 10.357], [5.997, 4.482, 2.424], [2.039, 10.093, 7.468], [9.664, 1.657, 10.025], [10.93, 3.975, 8.607], [3.706, 10.165, 2.567], [1.503, 5.026, 3.117], [8.426, 3.796, 0.016], [3.807, 6.985, 2.257], [4.264, 4.535, 7.985]], "B": [[8.457, 9.03, 2.117], [9.284, 2.188, 4.541], [3.499, 3.275, 1.64], [0.525, 0.606, 9.345], [0.601, 5.985, 0.996], [9.565, 8.218, 8.213], [9.348, 6.172, 9.483], [3.669, 8.77, 8.292], [4.406, 8.175, 10.744], [4.782, 8.337, 4.499], [9.565, 7.134, 5.801]], "O": [[4.25, 2.973, 7.144], [8.558, 5.519, 10.372], [1.52, 3.555, 9.06], [9.138, 2.266, 0.689], [10.011, 9.27, 8.893], [1.186, 4.574, 4.76], [2.316, 6.551, 3.049], [8.023, 1.811, 4.139], [9.874, 1.762, 5.674], [10.572, 7.099, 4.877], [3.799, 10.179, 7.721], [0.123, 5.105, 2.02], [7.026, 9.829, 7.592], [10.721, 4.042, 6.874], [1.553, 1.982, 5.067], [1.241, 10.469, 6.008], [6.073, 0.66, 10.878], [5.259, 10.891, 2.828], [1.566, 5.488, 0.165], [8.829, 8.066, 2.829], [4.766, 8.108, 7.63], [2.275, 8.38, 7.927], [8.192, 10.02, 1.386], [3.95, 4.686, 9.667], [10.519, 5.751, 8.914], [4.944, 7.113, 5.033], [7.467, 4.373, 1.461], [4.853, 3.257, 1.769], [6.628, 4.37, 4.061], [1.625, 10.876, 8.991], [5.146, 9.488, 5.154], [0.521, 0.006, 3.494], [5.148, 5.932, 2.068], [10.666, 1.191, 8.484], [0.175, 7.267, 0.981], [3.074, 0.011, 4.141], [5.797, 5.449, 7.705], [3.431, 5.561, 6.799], [3.519, 7.658, 0.658], [2.646, 3.728, 2.633], [5.64, 1.479, 8.611], [6.822, 2.712, 6.524], [2.679, 10.307, 1.225], [8.178, 0.902, 9.377], [5.195, 2.079, 4.328], [9.559, 3.355, 9.494], [3.776, 8.932, 9.735], [5.286, 0.57, 6.264], [9.852, 8.078, 6.862], [8.525, 6.302, 5.799], [8.741, 7.292, 8.899], [0.167, 0.76, 10.675], [2.854, 2.832, 0.488], [4.143, 8.488, 3.247], [6.969, 3.188, 10.07], [5.728, 8.007, 10.743], [10.022, 3.16, 3.883]], "Si": [[6.759, 1.605, 9.781], [5.493, 1.947, 7.089], [1.522, 0.397, 4.685]], "Sr": [[9.169, 10.878, 7.068], [3.665, 0.593, 10.362], [1.12, 6.278, 6.685], [7.475, 9.451, 9.929], [8.938, 5.531, 3.384], [8.086, 4.628, 7.439], [5.977, 5.637, 10.594], [7.025, 1.251, 1.94], [0.453, 8.452, 3.127], [1.383, 8.69, 10.484], [3.484, 3.712, 4.957], [0.373, 1.913, 1.873]]}}, "structure_relaxed_by_dft": {"cubic_cell_side_angstrom": 10.989, "positions_angstrom": {"Al": [[4.889, 6.613, 6.702], [5.447, 9.805, 6.938], [4.863, 0.339, 4.505], [0.204, 3.165, 5.403], [6.703, 2.788, 4.756], [2.417, 4.194, 10.349], [5.992, 4.478, 2.434], [2.042, 10.083, 7.457], [9.662, 1.654, 10.029], [10.923, 3.968, 8.602], [3.706, 10.16, 2.56], [1.487, 5.03, 3.128], [8.421, 3.794, 0.027], [3.796, 6.986, 2.255], [4.259, 4.535, 7.985]], "B": [[8.452, 9.033, 2.118], [9.291, 2.183, 4.537], [3.49, 3.275, 1.649], [0.526, 0.603, 9.334], [0.588, 5.993, 0.986], [9.574, 8.216, 8.217], [9.353, 6.168, 9.494], [3.674, 8.762, 8.285], [4.412, 8.172, 10.736], [4.788, 8.335, 4.492], [9.566, 7.137, 5.795]], "O": [[4.251, 2.974, 7.146], [8.562, 5.513, 10.385], [1.518, 3.541, 9.051], [9.135, 2.265, 0.697], [10.02, 9.278, 8.889], [1.191, 4.577, 4.775], [2.299, 6.557, 3.038], [8.026, 1.805, 4.138], [9.888, 1.756, 5.67], [10.569, 7.108, 4.862], [3.802, 10.176, 7.71], [0.114, 5.117, 2.023], [7.027, 9.838, 7.591], [10.704, 4.043, 6.873], [1.565, 1.986, 5.073], [1.247, 10.459, 5.994], [6.061, 0.642, 10.883], [5.259, 10.882, 2.826], [1.544, 5.479, 0.148], [8.815, 8.074, 2.842], [4.773, 8.104, 7.613], [2.277, 8.368, 7.915], [8.2, 10.023, 1.38], [3.942, 4.696, 9.666], [10.518, 5.743, 8.913], [4.976, 7.11, 5.022], [7.456, 4.374, 1.466], [4.844, 3.25, 1.795], [6.63, 4.363, 4.069], [1.628, 10.868, 8.978], [5.148, 9.491, 5.146], [0.513, 0.026, 3.483], [5.124, 5.917, 2.075], [10.653, 1.19, 8.479], [0.161, 7.277, 0.965], [3.072, 0.013, 4.129], [5.798, 5.438, 7.7], [3.437, 5.562, 6.79], [3.521, 7.647, 0.651], [2.623, 3.728, 2.635], [5.636, 1.47, 8.614], [6.829, 2.703, 6.528], [2.676, 10.299, 1.215], [8.175, 0.895, 9.383], [5.198, 2.075, 4.328], [9.556, 3.354, 9.498], [3.781, 8.929, 9.726], [5.278, 0.569, 6.262], [9.857, 8.069, 6.866], [8.532, 6.292, 5.801], [8.749, 7.295, 8.911], [0.175, 0.766, 10.672], [2.851, 2.834, 0.486], [4.136, 8.484, 3.244], [6.961, 3.176, 10.083], [5.737, 8.001, 10.739], [10.026, 3.171, 3.886]], "Si": [[6.751, 1.593, 9.787], [5.492, 1.942, 7.091], [1.523, 0.403, 4.676]], "Sr": [[9.156, 10.884, 7.056], [3.656, 0.597, 10.354], [1.116, 6.276, 6.689], [7.477, 9.445, 9.93], [8.925, 5.536, 3.386], [8.091, 4.631, 7.442], [5.976, 5.633, 10.598], [7.017, 1.247, 1.944], [0.447, 8.462, 3.119], [1.389, 8.697, 10.475], [3.484, 3.704, 4.953], [0.384, 1.94, 1.863]]}}, "run_times": ["melt and quench on the learned potential PET-MAD-S 1.6 (with VASP's single points, to correct its pressure), 6 runs (98 to 102 atoms): 8,747 to 10,978 s each on 4 vCPUs (AMD EPYC).", "r²SCAN+rVV10 relaxation in VASP, 6 runs (98 to 102 atoms): 200 to 1,417 s each on 16 vCPUs (AMD EPYC, Intel Xeon).", "r²SCAN response to a field in VASP, 4 runs (98 to 102 atoms): 1,292 to 2,056 s each on 16 vCPUs (AMD EPYC, Intel Xeon).", "r²SCAN+rVV10 force constants in VASP, 4 runs (98 to 102 atoms): 477 to 745 s each on 16 vCPUs (AMD EPYC, Intel Xeon).", "r²SCAN+rVV10 elastic constants in VASP, 6 runs (98 to 102 atoms): 741 to 1,561 s each on 16 vCPUs (AMD EPYC).", "HSE06 levels in VASP, 4 runs (98 to 102 atoms): 181 to 203 s each on 16 vCPUs (AMD EPYC).", "r²SCAN optical spectrum in VASP, 4 runs (98 to 102 atoms): 531 to 898 s each on 16 vCPUs (AMD EPYC)."]}